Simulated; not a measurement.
{"formula": "LaTaVGe2", "space_group": "I-4m2", "property": "plasma frequency and Fermi velocity", "method": {"name": "r²SCAN", "program": "The DFT code and BoltzTraP2 26.3.1", "known_error": "In our tests on 28 metals, its plasma frequencies missed the measured ones by 13% in the median and were mostly too high, most of all in the magnets Fe and FeSn, at 1.7 and 2.6 times the measured."}, "notes": ["BoltzTraP2 interpolated the bands from 1205 irreducible k-points. The sums over the Fermi surface are at 300 K, without spin–orbit coupling, averaged over magnetic domains. The plasma frequency is Drude's, unscreened. All electrons are taken to have one mean free path λ, which isn't calculated. Correlations that make electrons heavier are left out.", "These are the figures of the magnetic order that is given, and can change much with that order."], "caution": "The crystal's structure or ground state is in some doubt; see the notes after the results.", "structure": {"cell": {"a": 4.081, "c": 12.009}, "sites": [["La", "2a", 0, 0, 0], ["Ta", "2c", 0, 0.5, 0.25], ["V", "2d", 0, 0.5, 0.75], ["Ge", "4e", 0, 0, 0.3872]], "relaxed_in": "r²SCAN", "starting_structure": "a calculated one from the Alexandria database"}, "values": {"plasma_frequency_eV": 1.75, "rms_fermi_velocity_1e5_m_per_s": 2.11, "resistivity_times_mean_free_path_1e-16_ohm_m2": 40.0, "lowest_plasma_frequency_eV": 1.33, "highest_plasma_frequency_eV": 1.92, "resistivity_times_mean_free_path_along_best_axis_1e-16_ohm_m2": 35.8, "resistivity_times_mean_free_path_along_worst_axis_1e-16_ohm_m2": 52.2}, "ground_state": {"method": "r²SCAN", "program": "dft", "energy_above_hull_meV_per_atom": 90, "magnetic_order": "antiferromagnetic"}, "notes_on_the_results": {"notes": ["The plasma frequency is 1.92 eV in the ab plane and 1.33 along c, with a root mean square of 1.75. On their own k-mesh, these sums have 0.53 states per eV and atom at the Fermi level.", "The resistivity times λ is 35.8 × 10⁻¹⁶ Ω m² in the ab plane and 52.2 along c, with a harmonic mean of 40.0.", "The remaining notes are on the crystal's structure and ground state.", "Only some starts reach its moments, and DFT often gives such a metal moments that the real one lacks, so this one's may not be real."]}, "run_times": {"this_property": ["r²SCAN single point with band energies, 8 runs (10 atoms, 432 k-points, spin-polarised): from 22 s (bands at 69 k-points) to 79 s (bands at 453 k-points) on 16 vCPUs (AMD EPYC), summing to 7.0 min.", "BoltzTraP2, band interpolation and Boltzmann transport, 4 runs (10 atoms, 12 bands): from 4 s (69 irreducible k-points) to 10 s (1,205 irreducible k-points) on 4 vCPUs (Intel Xeon), summing to 24 s.", "Together these used 1.9 vCPU-hours."]}}